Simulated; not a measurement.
{"formula": "HfRhCuSn", "space_group": "F-43m", "property": "surface energy and work function", "of": {"face": "(1 1 0)", "termination": "HfRhCuSn, with HfRhCuSn at 2.27 Å beneath it as cut"}, "method": {"name": "r²SCAN on a slab", "program": "dft", "known_error": "In our r²SCAN tests, work functions were 0.2 eV too low on average and up to 0.7 (37 faces of 16 crystals), and five elements' mean surface energies within 21% of measurement; compounds' are untested."}, "notes": ["The surface stress is rough: in our test on one face of a metal, it went from 0.8 to 1.9 N/m with the mesh and the thickness.", "The cut breaks 13.8 Hf–Sn (3.21 Å), 13.8 Rh–Cu (3.21 Å), 6.9 Cu–Sn (2.78 Å), 6.9 Hf–Cu (2.78 Å), 6.9 Hf–Rh (2.78 Å) and 6.9 Rh–Sn (2.78 Å) bonds per nm², for the two new faces together.", "The slab is bare and stoichiometric. A learned potential (PET-OMat) chose its cut and starting positions, from which r²SCAN relaxed it. A reconstruction may have been missed, and no other thickness was tried.", "The values leave out spin–orbit coupling."], "values": {"surface_energy_J_per_m2": 1.51, "work_function_eV": 4.35, "tensile_surface_stress_averaged_over_directions_N_per_m": 2.9, "outer_atoms_move_out_from_slab_middle_A": {"Hf": -0.06, "Rh": -0.18, "Cu": 0.12, "Sn": 0.17}}, "structure": {"cell": {"a": 6.412}, "sites": [["Hf", "4a", 0, 0, 0], ["Rh", "4c", 0.25, 0.25, 0.25], ["Cu", "4d", 0.75, 0.75, 0.75], ["Sn", "4b", 0.5, 0.5, 0.5]], "relaxed_in": "r²SCAN", "starting_structure": "a calculated one from the Open Quantum Materials Database", "slab": {"atoms": 28, "thickness_A": 15.9, "surface_cell": {"a": 4.53, "b": 6.41, "gamma": 90.0}}}, "ground_state": {"method": "r²SCAN", "program": "dft", "energy_above_hull_meV_per_atom": 53, "magnetic_order": "none"}, "run_times": {"this_property": ["The learned potential PET-OMat, first guess at the structure, which DFT may not use (4 atoms): 7 s on 4 vCPUs (AMD EPYC).", "The learned potential PET-OMat, screening and relaxations of candidate slabs, 3 runs (at most 112 atoms): from 29 s (1 face) to 87 s (8 faces) on 16 vCPUs (AMD EPYC), summing to 2.7 min.", "r²SCAN relaxation in a fixed cell, 5 runs (cell with vacuum): from 26 s (16 atoms, 64 k-points, 5 steps) to 2.5 min (32 atoms, 40 k-points, 7 steps) on 16 vCPUs, summing to 6.7 min.", "r²SCAN single point, 4 runs (cell with vacuum): from 59 s (32 atoms, 84 k-points) to 91 s (40 atoms, 81 k-points) on 16 vCPUs, summing to 4.9 min.", "r²SCAN single point, 6 runs: from 56 s (4 atoms, 2,592 k-points) to 3.2 min (4 atoms, 3,132 k-points) on 4 vCPUs (Intel Xeon), summing to 13 min.", "Together these used 4.6 vCPU-hours.", "These runs were for 5 cuts of its faces together."]}}